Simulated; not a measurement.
{"formula": "Ta3GaN", "space_group": "Cmcm", "property": "plasma frequency and Fermi velocity", "method": {"name": "r²SCAN", "program": "The DFT code and BoltzTraP2 26.3.1", "known_error": "In our tests on 28 metals, its plasma frequencies missed the measured ones by 13% in the median and were mostly too high, most of all in the magnets Fe and FeSn, at 1.7 and 2.6 times the measured."}, "notes": ["BoltzTraP2 interpolated the bands from 684 irreducible k-points. The sums over the Fermi surface are at 300 K, without spin–orbit coupling. The plasma frequency is Drude's, unscreened. All electrons are taken to have one mean free path λ, which isn't calculated. Correlations that make electrons heavier are left out."], "structure": {"cell": {"a": 3.272, "b": 10.545, "c": 8.267}, "sites": [["Ta", "4c", 0, 0.0465, 0.25], ["Ta", "8f", 0, 0.3644, 0.0505], ["Ga", "4c", 0, 0.7428, 0.25], ["N", "4a", 0, 0, 0]], "relaxed_in": "r²SCAN", "starting_structure": "a calculated one from the Alexandria database"}, "values": {"plasma_frequency_eV": 3.83, "rms_fermi_velocity_1e5_m_per_s": 4.61, "resistivity_times_mean_free_path_1e-16_ohm_m2": 17.5, "lowest_plasma_frequency_eV": 2.53, "highest_plasma_frequency_eV": 4.98, "resistivity_times_mean_free_path_along_best_axis_1e-16_ohm_m2": 11.4, "resistivity_times_mean_free_path_along_worst_axis_1e-16_ohm_m2": 32.9}, "ground_state": {"method": "r²SCAN", "program": "dft", "energy_above_hull_meV_per_atom": 48, "magnetic_order": "none"}, "notes_on_the_results": {"notes": ["The plasma frequency is 4.98 eV along c, 3.59 along b and 2.53 along a, with a root mean square of 3.83.", "The resistivity times λ is 11.4 × 10⁻¹⁶ Ω m² along c, 18.7 along b and 32.9 along a, with a harmonic mean of 17.5."]}, "run_times": {"this_property": ["r²SCAN single point with band energies, 5 runs (10 atoms, 288 k-points): from 8 s (bands at 114 k-points) to 12 s (bands at 684 k-points) on 16 vCPUs (AMD EPYC), summing to 52 s.", "BoltzTraP2, band interpolation and Boltzmann transport, 3 runs (10 atoms, 7 bands): from 5 s (114 irreducible k-points) to 7 s (684 irreducible k-points) on 4 vCPUs (Intel Xeon), summing to 17 s.", "Together these used 15 vCPU-minutes."]}}